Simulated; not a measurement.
{"formula": "Sm2ZrS5", "space_group": "Pnma", "property": "lattice thermal conductivity", "of": {"temperature_K": 600}, "method": {"name": "the phonons' Boltzmann equation with three-phonon, four-phonon and isotope scattering, and wave-like tunnelling between branches, on forces from r²SCAN", "program": "Our DFT code, phono3py 4.13 and FourPhonon 1.3, with our own scripts for the force constants", "known_error": "In our test of r²SCAN near 300 K on 44 crystals that are bonded in three dimensions, it lay typically 13% above single crystals' measured values and 50% above polycrystals', and one in ten was off by a factor of 2."}, "notes": ["The crystal is taken as perfectly ordered, and any mixing of its elements on one kind of site, as in a solid solution, would usually lower the conductivity, and greatly if their masses differ widely.", "The conductivity is a mean over directions, for the perfect lattice as it is at 0 K, whether or not that survives to this temperature.", "The force constants were fitted to the forces in 46 randomly displaced supercells, with Born charges found by perturbation theory in our DFT code with r²SCAN.", "The strongest bonds set the cubic forces' share, which says little of a loosely held atom.", "The carriers' medians are weighted by the heat that each mode carries, and that of the free path needn't be the product of the other two. These medians follow whichever modes still carry the heat, so more scattering can raise them.", "Branches are counted from the lowest at each wavevector.", "The phonons' mesh has 175 wavevectors, and a listed mode's share of the heat is that of all its equivalent wavevectors together. The modes nearest Γ also stand for the longer waves that the mesh misses, so their shares, and those of the lowest frequencies, depend on the mesh.", "Tunnelling between branches is in the conductivity, and is left out of the shares of the heat and of the medians.", "The 4f levels of Sm, which scatter phonons and hold heat in a real crystal, are left out.", "An element's sites are numbered in the order in which the structure lists them.", "Wavevectors q are in the reciprocal axes of the conventional cell.", "Our tests of these vibrations against measurement had no crystal with a partly filled 4f shell in the core.", "The remaining notes are on the crystal's structure and ground state.", "Sm is calculated as trivalent, with its 4f electrons held in the core, so their moment and levels are left out. Its PAW file is pslibrary's, regenerated with an added f projector that was set by agreement with VASP.", "Sm's empty 4f level may really lie below the conduction band, and narrow the gap.", "The gap in r²SCAN is typically 20 to 30% too narrow, by our tests."], "structure": {"cell": {"a": 11.648, "b": 7.893, "c": 7.342}, "sites": [["Sm", "8d", 0.1775, 0.0017, 0.0277], ["Zr", "4c", 0.4929, 0.25, 0.0761], ["S", "4c", 0.207, 0.25, 0.315], ["S", "4c", 0.3171, 0.25, 0.8368], ["S", "4c", 0.4962, 0.25, 0.4462], ["S", "8d", 0.09, 0.036, 0.6622]], "relaxed_in": "r²SCAN", "starting_structure": "a calculated one from the Materials Project"}, "values": {"conductivity_W_per_m_K": 1.6, "conductivity_by_axis_W_per_m_K": {"a": 1.2, "b": 1.9, "c": 1.6}, "isotopically_pure_conductivity_W_per_m_K": 1.6, "conductivity_in_100_nm_grains_W_per_m_K": 1.3, "conductivity_by_axis_within_one_100_nm_grain_W_per_m_K": {"a": 0.99, "b": 1.6, "c": 1.3}, "frequency_below_which_heat_is_carried_in_100_nm_grains_cm-1": {"50%": 52, "90%": 144}, "percent_of_heat_by_the_lowest_three_branches_in_100_nm_grains": 65, "lattice_thermal_diffusivity_mm2_per_s": 0.83, "isochoric_heat_capacity_MJ_per_m3_K": 1.92, "heat_carriers": {"median_free_path_nm": 23, "median_speed_km_per_s": 2.7, "median_lifetime_ps": 6.6, "percent_of_heat_capacity_that_carries_half_the_heat": 0.49}, "frequency_below_which_heat_is_carried_cm-1": {"50%": 46, "90%": 125}, "percent_of_heat_by_frequency_cm-1": {"0 to 25": 11, "25 to 50": 45, "50 to 75": 22, "75 to 100": 7, "100 to 125": 4, "125 to 150": 3, "150 to 175": 2, "175 to 200": 0, "200 to 225": 1, "over 225": 4}, "percent_of_heat_by_branch": {"1": 28, "2": 22, "3": 23, "4": 2, "5": 3, "6": 1, "7 to 96": 22}, "modes_that_carry_the_most_heat": [{"branch": 3, "at": "q = (0, 1/5, 0)", "equivalent_wavevectors": 2, "frequency_cm-1": 46, "speed_km_per_s": 5.2, "lifetime_ps": 15, "percent_of_heat": 5.2}, {"branch": 3, "at": "q = (0, 0, 1/7)", "equivalent_wavevectors": 2, "frequency_cm-1": 33, "speed_km_per_s": 5.0, "lifetime_ps": 14, "percent_of_heat": 3.3}, {"branch": 3, "at": "q = (1/5, 0, 0)", "equivalent_wavevectors": 2, "frequency_cm-1": 26, "speed_km_per_s": 4.3, "lifetime_ps": 22, "percent_of_heat": 3.2}, {"branch": 3, "at": "q = (1/5, 0, 1/7)", "equivalent_wavevectors": 4, "frequency_cm-1": 41, "speed_km_per_s": 4.2, "lifetime_ps": 11, "percent_of_heat": 3.0}, {"branch": 3, "at": "q = (1/5, 1/5, 0)", "equivalent_wavevectors": 4, "frequency_cm-1": 55, "speed_km_per_s": 4.8, "lifetime_ps": 6.5, "percent_of_heat": 3.0}, {"branch": 1, "at": "q = (1/5, 1/5, 1/7)", "equivalent_wavevectors": 8, "frequency_cm-1": 32, "speed_km_per_s": 2.5, "lifetime_ps": 14, "percent_of_heat": 2.9}, {"branch": 1, "at": "q = (1/5, 0, 0)", "equivalent_wavevectors": 2, "frequency_cm-1": 16, "speed_km_per_s": 2.8, "lifetime_ps": 46, "percent_of_heat": 2.8}, {"branch": 1, "at": "q = (0, 0, 1/7)", "equivalent_wavevectors": 2, "frequency_cm-1": 18, "speed_km_per_s": 2.7, "lifetime_ps": 38, "percent_of_heat": 2.7}], "heat_capacity_weighted_anharmonic_linewidth_percent_of_frequency": 3.7, "cubic_forces_at_classical_thermal_displacements_percent_of_harmonic": 22, "four_phonon_percent_of_heat_carrying_phonons_scattering": 6, "tunnelling_percent_of_conductivity": 21}, "ground_state": {"method": "r²SCAN", "program": "our DFT code", "energy_above_hull_meV_per_atom": 0, "magnetic_order_without_4f_moments": "none"}, "notes_on_the_results": {"notes": ["The conductivity would be 5% higher without four-phonon scattering, and unchanged in the relaxation-time approximation.", "Our own correction for the longest sound waves, which phono3py's mesh samples poorly, gives 14% of the conductivity.", "The grains' walls are taken to scatter every phonon. The conductivity in grains includes 0.33 W/(m K) of tunnelling, which was calculated again with the walls' scattering added to the modes' widths. The values by axis within one grain include tunnelling.", "Tunnelling isn't calculated again for the mean values without four-phonon scattering and with one isotope of each element, but is held at 0.33 W/(m K).", "By the fitted force constants, the lowest optical mode at Γ is 62 cm⁻¹, moving the atoms mostly along c, with 86% of its kinetic energy on Sm and 14% on S; and the lowest mode of the waves that double the cell, at q = (1/2, 0, 0), is 38 cm⁻¹, moving the atoms mostly along c, with 64% of its kinetic energy on Sm, 24% on S (10% on S4) and 12% on Zr. Under 40 cm⁻¹ the fit can be off by tens of cm⁻¹, and can hide a weak instability. A mode can be low because its atoms are heavy, so these shares needn't show which atom is held most loosely.", "A separate calculation of its harmonic spectrum, by frozen waves, found no imaginary mode at its own wavevectors."]}, "run_times": {"this_property": ["Drawing of randomly displaced supercells: 3 s on 4 vCPUs (AMD EPYC).", "Our DFT code, r²SCAN single point, 50 runs: from 15 s (96 atoms, 4 k-points) to 97 s (160 atoms, 2×2×2 k-mesh) on 16 vCPUs, summing to 28 min.", "Our DFT code, r²SCAN DFPT permittivity and Born charges with their ground state (32 atoms, 36 k-points, 144-point k-mesh for the field's response in a reduced basis): 10 min on 16 vCPUs (AMD EPYC).", "phono3py and FourPhonon, phonon Boltzmann transport with three-phonon scattering and randomly sampled four-phonon processes, after a fit of force constants to given forces (32 atoms, 175 three-phonon q-points): 6.7 min on 16 vCPUs (Intel Xeon).", "Together these used 12 vCPU-hours."]}}